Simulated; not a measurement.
{"formula": "C20H10F2N2O2", "space_group": "P-1", "property": "point defect", "of": {"defect": "N vacancy"}, "method": {"name": "r²SCAN+rVV10 supercell at one k-point, searched from several starting structures in PBEsol, corrected for its size, and set against HSE06's band edges", "program": "VASP 6.6.1, with our DFT code for the band edges and the permittivity, and pydefect 0.10.1 for the correction", "known_error": "Seven anion vacancies' levels were 0.6 eV from measured ones on average; formation energies were 0.5 eV off for Schottky and Frenkel pairs, nearly all in halides, and a like calculation of neutral oxygen vacancies was 0.8 eV off."}, "notes": ["Charges from +3 to −1 were calculated, in a supercell of 108 atoms whose images lie 9.4 Å apart. There, at one mean-value k-point, away from Γ, VASP relaxed six defect structures with PBEsol, and then, with r²SCAN+rVV10, the best at each charge that the defect held. A relaxation stops, often at its first step in the second functional, once it is predicted to gain under 4 meV more in the first or 8 meV in the second, and that gain is counted. One that runs out of steps may have up to 50 meV left. The size correction (after Kumagai and Oba) uses a static permittivity of 2.7 to 4.6 by axis.", "Each charge's spin was chosen at a k-point that splits degenerate levels, and in PBEsol unless another came close there, so a higher one may be the true one.", "The remaining notes are on the crystal's structure and ground state.", "In a crystal of molecules, the gap in r²SCAN+rVV10 was typically 35 to 45% narrower than by G₀W₀ in our tests."], "caution": "Some of these results are doubtful; see the notes after them.", "structure": {"cell": {"a": 6.849, "b": 7.443, "c": 8.296, "alpha": 108.5, "beta": 93.32, "gamma": 111.17}, "sites": [["C", "2i", 0.0596, 0.1546, 0.4293], ["C", "2i", 0.1539, 0.9564, 0.5742], ["C", "2i", 0.2147, 0.1098, 0.5039], ["C", "2i", 0.2203, 0.8485, 0.0526], ["C", "2i", 0.2322, 0.9234, 0.9203], ["C", "2i", 0.2595, 0.5975, 0.1671], ["C", "2i", 0.262, 0.6718, 0.029], ["C", "2i", 0.2844, 0.8288, 0.7645], ["C", "2i", 0.3116, 0.5728, 0.873], ["C", "2i", 0.3233, 0.6523, 0.7423], ["H", "2i", 0.106, 0.2756, 0.3756], ["H", "2i", 0.1834, 0.9278, 0.1728], ["H", "2i", 0.3405, 0.4346, 0.8548], ["H", "2i", 0.3829, 0.1936, 0.5095], ["H", "2i", 0.3623, 0.5795, 0.6207], ["O", "2i", 0.316, 0.9148, 0.6409], ["N", "2i", 0.263, 0.5391, 0.2805], ["F", "2i", 0.2003, 0.0967, 0.9431]], "relaxed_in": "r²SCAN+rVV10", "starting_structure": "a measured one from the Crystallography Open Database"}, "values": {"stable_charges": null, "transition_levels": null, "formation_energy_with_fermi_level_at_valence_band_top_eV": null, "formation_energy_with_fermi_level_in_mid_gap_eV": null}, "ground_state": {"method": "r²SCAN+rVV10", "program": "our DFT code", "energy_above_hull_meV_per_atom": 369, "magnetic_order": "none"}, "notes_on_the_results": {"notes": ["The band edges are HSE06's, by our DFT code, 3.8 eV apart. Aligned by the mean electrostatic potential, HSE06's valence-band top lies 0.42 eV below r²SCAN+rVV10's, and its conduction-band bottom 0.39 eV above r²SCAN+rVV10's, whose gap is 2.95 eV with the supercell's settings. Unless it is said below, a deep level stays put while those edges move, so its depth changes by that edge's shift.", "The defect's levels aren't settled, since at a charge of +1 the whole cell rearranged. Started from the same rearrangement, the perfect supercell gains nothing that matters in PBEsol, so the rearrangement is the defect's own, and reaches too far for this cell.", "The study goes on without counting those runs of the defect, so none of the numbers below is settled. That leaves no calculated state at a charge of +1, though one there may be stable. It may lie far lower, so any formation energy below may be far too high, and any charge beyond those that were calculated is a guess. As the Fermi level rises through the gap, the defect's charge goes from 0 to −1. (0/−1) lies 2.78 eV above the valence-band top and 0.97 eV below the conduction-band bottom.", "At a charge of 0, with one unpaired electron and 67% of the atoms' spin on one C, its nearest C (at first 1.16 Å away) moves about 0.05 Å inwards. At a charge of −1, with two unpaired electrons and 49% of the atoms' spin on one C, its nearest C (at first 1.16 Å away) moves about 0.2 Å inwards.", "Formation energy, not settled: 3.77 eV with the Fermi level in mid-gap (3.77 eV at the valence-band top and 2.80 eV at the conduction-band bottom), with a chemical potential, counted from the element at 0 K, of −0.55 eV for N, in equilibrium with elemental C, solid H₂O from the Materials Project, solid NH₄HF₂ from the Materials Project, solid NH₄HCO₃ from the Materials Project and solid NH₄F from our own calculations. By these energies the crystal can't form from F₂, H₂, N₂ and O₂ at 1000 K and 1 bar (−1.09 eV for F, −0.71 eV for H, −1.03 eV for N and −1.10 eV for O), so, of the growths that its competing phases allow, the one that needs the least of those gases is taken, whether or not it is the best. These energies put the crystal 369 meV per atom above its competing phases of other formulas, so it is taken as level with them, which narrows the chemical potentials' range or fixes them.", "At a charge of −1 the defect can capture a hole from the valence-band top, which frees 2.78 eV. Its luminescence isn't settled, since its levels aren't, so these numbers are only for information. The atoms then move, by 1.9 amu^½ Å in mass-weighted distance, and give 0.35 eV to phonons, so the emission peaks at 2.43 eV. Of that relaxation, 0.08 eV is the correction for the cell's size, mostly for the ions' polarisation beyond it. The motion and its forces are only those within the cell. By the forces that set off that motion, the phonons' mean energy is 72 meV, and so the Huang–Rhys factor is 4.8. That makes the band 0.37 eV wide at half its height in the cold, and 0.39 eV at 300 K. The two states' parabolas cross 4.3 eV up, which is the classical barrier to capture without light. Any error in HSE06's gap passes into these energies.", "At a charge of +1 at least one starting structure didn't settle, or rearranged the whole cell, and is left out.", "These further numbers aren't settled. A state at a charge of +1 isn't counted, since the whole cell rearranged. If it is counted, then by r²SCAN+rVV10's own states, at +1, 0 and −1, (+1/0) lies 0.88 eV above the valence-band top.", "The remaining notes are on the crystal's structure and ground state.", "Its volume ends 7% smaller than in the measured structure from which it began. The calculation leaves out thermal and zero-point expansion."]}, "run_times": {"this_property": ["Our DFT code, r²SCAN single point, 2 runs (36 atoms): 6 s (36 k-points) and 13 s (120 k-points) on 16 vCPUs (AMD EPYC).", "Our DFT code, r²SCAN single point with band energies, 4 runs (36 atoms): from 9 s (60 k-points, bands at 4 k-points) to 16 s (36 k-points, bands at 106 k-points) on 16 vCPUs, summing to 53 s.", "Our DFT code, HSE06 single point with band energies (36 atoms, 36 k-points, bands at 7 k-points): 2.0 min on 32 vCPUs (Intel Xeon).", "Our DFT code, r²SCAN DFPT Γ-point phonons, permittivity and Born charges with their ground state (36 atoms, 36 k-points, further k-points of its own for the field's response): 62 s on 16 vCPUs (Intel Xeon).", "pydefect, finite-size charge corrections, 7 runs: 2 to 3 s each on 4 vCPUs (AMD EPYC), summing to 16 s.", "Its runs, timed or not, include those on the perfect crystal, and any on an element, but not those behind its hull of competing phases."]}}